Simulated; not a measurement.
{"formula": "Ni2ZrSn", "space_group": "Fm-3m", "property": "the elastic constants, and the bulk, shear and Young's moduli, in HSE06", "method": {"name": "small strains in HSE06, starting from the crystal as relaxed in HSE06", "program": "dft", "run_in": "HSE06", "as_run": ["The DFT code strained the relaxed crystal in HSE06. Its stresses are corrected for a coarse k-mesh by runs of r²SCAN. r²SCAN has next to no gap there, so that correction is rough."], "in_general": "The crystal is relaxed in HSE06, with D3 dispersion if its ground state is in HSE06+D3 or has layers, chains or molecules, and strained slightly along each independent direction, in its magnetic order. Each cell's atoms are relaxed on a coarse k-mesh, and r²SCAN's change of stress on a fine one corrects for that, except in magnetic, correlated or nearly gapless insulators. The moduli are Hill's means at 0 K. The DFT code relaxes the crystal and each strained cell's atoms, and gives the stresses. Our own scripts combine them and fit the constants.", "caveats": ["Those differ slightly, which adds to the error of any difference between the runs, and can by itself fail a check."]}, "caution": "Some of these results are doubtful; see the notes after them.", "structure": {"cell": {"a": 6.254}, "sites": [["Ni", "8c", 0.25, 0.25, 0.25], ["Zr", "4a", 0, 0, 0], ["Sn", "4b", 0.5, 0.5, 0.5]], "relaxed_in": "HSE06", "starting_structure": "a measured one from the Crystallography Open Database"}, "values": {"bulk_modulus_in_HSE06_in_GPa": 162, "shear_modulus_in_HSE06_in_GPa": 61, "Young's_modulus_in_HSE06_in_GPa": 164}, "notes_on_the_results": {"notes": ["The DFT code strained the relaxed crystal in HSE06. Its stresses are corrected for a coarse k-mesh by runs of r²SCAN. r²SCAN has next to no gap there, so that correction is rough.", "Elastic constants in GPa (atoms relaxed under strains of about 2%): C₁₁ = 214, C₁₂ = 136, C₄₄ = 83.7.", "A polycrystal, by Hill's mean: bulk modulus 162 GPa, shear modulus 61.4 GPa, Young's modulus 164 GPa, Poisson's ratio 0.33.", "With 512 k-points on the coarse mesh in place of 343, the bulk and shear moduli are 162 and 60.7 GPa, and single strains' stiffnesses move by up to 3%.", "Held at the hybrid's lattice and not its own, and with its atoms relaxed, r²SCAN gives a bulk modulus of 166 GPa and a shear modulus of 55.1 GPa."], "on_the_method": {"caveats": ["With 512 k-points on the coarse mesh in place of 343, the bulk and shear moduli are 162 and 60.7 GPa, and single strains' stiffnesses move by up to 3%."]}}, "run_times": {"this_calculation": ["r²SCAN relaxation in a fixed cell for the elastic constants, 3 runs (4 atoms, 17×17×17 k-mesh): from 9 s (1 step) to 64 s (3 steps) on 16 vCPUs (Intel Xeon), summing to 2.2 min.", "HSE06 relaxation in a fixed cell for the elastic constants, 2 runs (4 atoms, 7×7×7 k-mesh, 3 steps): 2.1 to 2.7 min each on 16 vCPUs (Intel Xeon).", "r²SCAN single point for the elastic constants, 4 runs (4 atoms): from 4 s (7×7×7 k-mesh) to 4 s (8×8×8 k-mesh) on 4 vCPUs (AMD EPYC), summing to 16 s.", "r²SCAN single point for the elastic constants, 2 runs (4 atoms, 17×17×17 k-mesh): 24 to 26 s each on 4 vCPUs (AMD EPYC).", "HSE06 single point for the elastic constants, 2 runs (4 atoms, 8×8×8 k-mesh): 59 to 99 s each on 16 vCPUs (Intel Xeon).", "Together these used 2.7 vCPU-hours."]}}